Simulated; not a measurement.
{"material": "amorphous SiO₂/largely crystalline HfO₂ with an oxide layer of 75% Eu and 25% Ga", "family": "dipole layers between amorphous silica and largely crystalline hafnia", "design": {"dopant": "Ga", "codopant": "Eu", "share": 75}, "added_cations_1e14_per_cm2": {"Eu": 5.44, "Ga": 1.81}, "method": "Learned potentials made this structure. NEP89 quenched the two films, and PET-MAD relaxed them, and then, with every mass set to 25 u, melted the middle of the stack at 5000 K, held it at 3200 K for 4.5 ps, cooled it to 1400 K in 9 ps and then to 100 K, and relaxed it. r²SCAN in VASP at 420 eV (PAW, Γ point, dipole correction) then relaxed it for up to 12 steps, towards 0.12 eV/Å. Atoms tagged 0 stayed where the potentials put them, and those tagged 2 moved as one body. A threshold shift is the vacuum step of a blank, which is the same stack with a layer of HfO₂, less this stack's. The learned potential is poor for open 4f shells, so it melted Y in place of Eu, and only the DFT relaxation tells the two apart. There Eu is trivalent, with its 4f electrons held in the core, so their levels are left out of the gap. Our DFT code has no PAW file of Eu, Gd or Yb with 4f in the core, so VASP calculated these cells. The undoped ones are our DFT code's.", "check_against_measurements": "This method missed its check: for six elements, differences between mean shifts were 0.32 V off, where 0.25 was allowed and predicting no change gives 0.44. That supports a large change's direction, and not its size. The other quantities are unchecked. No measured shift was compared for Eu. No measured shift was compared for Ga.", "limits": "There is no silicon channel, gate metal or fixed charge, and the layer was put at the interface by hand. The potentials have no explicit long-range electrostatics. PET-MAD's energies favour large dipoles more than r²SCAN's do, so it probably exaggerates differences between layers. The slab's free faces can set its gap. The melt's height is fixed by an assumed volume for each oxide, which the added thickness mostly repeats.", "note": "This is one small glass. Its step scatters from glass to glass by 0.6 to 1.2 V, depending on the layer, so only the mean of many is a prediction. A state's shares are of its weight inside VASP's PAW spheres, and another division would give other shares.", "zero_of_the_shifts": "The blank only adds HfO₂ to HfO₂, which should shift nothing, yet its vacuum step lies 0.26 ± 0.05 V from that of the stack with no layer, for an unknown cause. So the zero of these shifts is unsure by about that much, and those from the blank were mostly more negative than the measured ones.", "threshold_shift_of_all_cells_V": {"mean": -0.338, "standard_error": 0.074, "cells": 128, "mean_from_the_stack_with_no_layer": -0.073}, "r2SCAN": {"vacuum_step_hafnia_less_silica_eV": -1.396, "slab_gap_eV": 4.234, "highest_filled_state_shares": {"O": 0.94, "Si": 0.0, "Hf": 0.06, "Eu": 0.0, "Ga": 0.0}, "lowest_empty_state_shares": {"O": 0.25, "Si": 0.02, "Hf": 0.25, "Eu": 0.41, "Ga": 0.07}, "threshold_shift_V": -0.129, "largest_force_left_eV_per_angstrom": 0.144, "dopants": {"Eu": {"effective_coordination_number": 5.01, "oxygen_bond_angstrom": 2.29, "share_of_its_oxygens_on_Si": 0.54, "share_of_its_oxygens_on_Hf": 0.67}, "Ga": {"effective_coordination_number": 3.82, "oxygen_bond_angstrom": 1.846, "share_of_its_oxygens_on_Si": 0.67, "share_of_its_oxygens_on_Hf": 0.33}}, "Si_O_Si_bridges": 37, "oxygens_on_one_Si": 23, "O_O_bonds": 0}, "structure_from_the_learned_potentials": {"cell_angstrom": [10.5, 10.5, 29.0], "elements": "O Si Si O O O Si O O O O Si O Si Si O Si Si O O O Si Si O O O O O O O O O Si O O O Si Si O O O Si O O O O Si O Si O Si O O O O Si O O Si Si O O Si Si O O Si O Si O O O Hf O O Hf O O Hf O O O Hf Hf Hf O O Hf O O Hf O O Hf O O O Hf O O O O O O Hf Hf O O O O O O O O O O O Hf Hf O O O O O O Hf Hf O O Hf O O Hf Hf Hf O O O O Hf O Hf Hf Hf Eu O O O O O O O O O Eu O Eu Eu Eu O Eu Ga O Ga", "tags": "11011110011110101111101110110111100101000000001100000110011111001001000012212211222112212211122211111112211121121222122111212212221122222111122111111111111111111111", "positions_angstrom": [[1.694, 2.353, 9.16], [1.713, 8.077, 9.385], [0.545, 3.571, 8.82], [1.285, 5.526, 12.253], [0.22, 4.195, 10.26], [6.832, 4.135, 10.152], [4.57, 9.284, 13.953], [4.433, 6.752, 5.233], [5.133, 9.379, 5.729], [8.361, 9.127, 10.078], [4.854, 5.524, 9.454], [9.257, 7.849, 10.517], [0.411, 1.305, 15.052], [8.955, 9.348, 6.87], [8.996, 5.835, 15.912], [5.259, 4.156, 5.289], [2.18, 5.826, 16.48], [8.108, 9.466, 18.295], [9.444, 9.969, 14.123], [1.432, 5.049, 15.119], [7.166, 5.325, 12.669], [8.358, 6.497, 8.123], [3.648, 9.945, 11.079], [7.652, 2.666, 12.34], [2.653, 3.489, 11.209], [4.256, 7.725, 7.67], [8.846, 6.547, 9.643], [8.856, 7.547, 12.034], [6.817, 6.023, 8.047], [3.916, 9.166, 12.478], [7.881, 9.25, 16.652], [9.585, 6.729, 14.686], [5.603, 0.82, 9.372], [9.848, 2.943, 7.846], [9.446, 10.3, 8.084], [3.317, 9.933, 14.845], [4.066, 5.213, 5.667], [2.925, 2.201, 10.238], [5.896, 3.523, 7.699], [5.955, 1.586, 5.774], [10.474, 4.151, 5.556], [6.244, 3.152, 6.153], [1.408, 8.662, 7.907], [2.59, 8.597, 5.666], [10.284, 9.016, 5.944], [8.441, 7.936, 7.443], [6.786, 4.011, 11.798], [9.602, 0.857, 10.655], [6.064, 0.06, 6.387], [7.864, 3.404, 5.967], [1.165, 8.214, 6.374], [2.559, 4.74, 5.219], [1.379, 4.453, 7.723], [7.234, 0.976, 9.5], [2.841, 0.859, 11.213], [1.242, 4.994, 6.171], [0.971, 6.608, 6.202], [2.469, 6.634, 9.229], [1.164, 4.056, 11.636], [8.688, 0.14, 9.546], [5.132, 10.222, 10.482], [4.471, 2.04, 9.61], [9.262, 3.897, 6.631], [3.867, 6.323, 8.46], [2.78, 9.014, 10.129], [5.434, 0.229, 7.887], [4.122, 8.143, 6.072], [0.353, 8.055, 10.254], [6.134, 4.733, 8.761], [9.126, 5.378, 7.273], [7.634, 10.082, 6.23], [3.843, 5.244, 7.266], [4.134, 3.719, 17.111], [5.616, 7.857, 21.964], [5.614, 0.08, 21.77], [0.801, 3.1, 15.93], [9.115, 7.857, 21.962], [7.367, 5.371, 23.725], [3.669, 8.019, 18.724], [8.351, 3.818, 18.767], [9.118, 0.08, 21.771], [0.365, 2.93, 23.775], [9.115, 4.078, 23.352], [9.17, 5.465, 19.573], [9.281, 0.495, 16.116], [3.864, 5.371, 23.725], [9.113, 2.606, 21.962], [3.786, 0.551, 16.572], [3.864, 8.179, 23.777], [7.365, 2.929, 23.78], [9.325, 2.127, 19.331], [0.479, 1.259, 20.091], [5.341, 6.91, 18.231], [9.117, 9.327, 23.354], [0.366, 8.179, 23.777], [0.366, 0.122, 23.728], [10.027, 2.253, 17.28], [1.922, 5.001, 19.627], [0.066, 9.446, 16.751], [7.882, 1.706, 15.305], [7.353, 6.184, 20.068], [7.358, 1.556, 20.108], [5.654, 10.452, 14.195], [0.364, 5.372, 23.725], [2.116, 4.077, 23.352], [0.392, 7.888, 17.99], [3.789, 6.536, 20.184], [0.858, 8.028, 13.408], [7.365, 0.12, 23.728], [9.417, 4.267, 15.709], [5.152, 7.825, 14.462], [9.117, 5.331, 21.768], [5.906, 4.239, 17.988], [2.116, 0.08, 21.77], [5.616, 5.331, 21.769], [5.616, 2.606, 21.965], [3.037, 2.4, 15.926], [5.616, 4.078, 23.352], [7.365, 6.742, 22.252], [4.08, 9.592, 19.786], [4.333, 9.089, 17.096], [0.386, 6.538, 19.97], [2.116, 2.605, 21.963], [8.702, 0.495, 18.182], [3.865, 2.93, 23.778], [3.865, 1.491, 22.253], [5.491, 5.425, 19.557], [7.366, 8.179, 23.779], [2.114, 5.331, 21.769], [2.116, 9.327, 23.353], [3.717, 4.179, 19.128], [3.818, 1.498, 20.158], [0.364, 6.741, 22.251], [5.616, 9.327, 23.354], [0.364, 1.491, 22.252], [2.115, 7.857, 21.961], [3.865, 0.121, 23.728], [9.163, 8.436, 18.909], [9.571, 6.221, 17.435], [2.237, 0.263, 19.685], [0.195, 3.952, 19.707], [7.364, 1.491, 22.254], [3.865, 6.742, 22.251], [5.605, 0.58, 19.611], [6.125, 7.96, 16.514], [5.65, 3.555, 15.427], [6.638, 9.459, 18.931], [1.74, 8.857, 19.085], [2.281, 0.6, 17.716], [5.348, 3.672, 12.589], [1.557, 7.352, 16.077], [3.789, 5.52, 16.155], [7.346, 5.916, 15.885], [0.455, 3.058, 12.694], [5.628, 5.423, 14.116], [1.849, 4.28, 17.346], [6.142, 2.018, 13.889], [9.538, 1.532, 12.642], [7.507, 3.44, 16.718], [2.183, 6.479, 18.125], [1.258, 9.398, 14.961], [9.47, 8.261, 13.5], [5.165, 1.484, 17.7], [0.842, 6.231, 13.818]]}, "structure_after_r2SCAN": {"cell_angstrom": [10.5, 10.5, 29.0], "elements": "O Si Si O O O Si O O O O Si O Si Si O Si Si O O O Si Si O O O O O O O O O Si O O O Si Si O O O Si O O O O Si O Si O Si O O O O Si O O Si Si O O Si Si O O Si O Si O O O Hf O O Hf O O Hf O O O Hf Hf Hf O O Hf O O Hf O O Hf O O O Hf O O O O O O Hf Hf O O O O O O O O O O O Hf Hf O O O O O O Hf Hf O O Hf O O Hf Hf Hf O O O O Hf O Hf Hf Hf Eu O O O O O O O O O Eu O Eu Eu Eu O Eu Ga O Ga", "tags": "11011110011110101111101110110111100101000000001100000110011111001001000012212211222112212211122211111112211121121222122111212212221122222111122111111111111111111111", "positions_angstrom": [[1.714, 2.37, 9.134], [1.71, 8.09, 9.378], [0.545, 3.571, 8.82], [1.539, 5.81, 11.952], [0.262, 4.152, 10.306], [6.974, 4.145, 10.022], [4.961, 9.448, 13.624], [4.433, 6.752, 5.233], [5.133, 9.379, 5.729], [8.35, 9.192, 10.068], [4.856, 5.519, 9.465], [9.24, 7.905, 10.487], [0.871, 1.535, 14.74], [8.955, 9.348, 6.87], [9.436, 6.138, 15.627], [5.259, 4.156, 5.289], [2.616, 6.104, 16.12], [8.55, 9.79, 17.986], [9.83, 10.276, 13.867], [1.967, 5.349, 14.696], [7.342, 5.442, 12.45], [8.358, 6.497, 8.123], [3.656, 10.002, 10.987], [7.882, 2.804, 12.177], [2.757, 3.577, 11.112], [4.256, 7.725, 7.67], [8.823, 6.581, 9.652], [8.918, 7.679, 12.037], [6.817, 6.023, 8.047], [3.931, 9.215, 12.377], [8.327, 9.601, 16.341], [10.048, 7.096, 14.48], [5.642, 0.875, 9.337], [9.848, 2.943, 7.846], [9.446, 10.3, 8.084], [3.927, 10.449, 14.507], [4.066, 5.213, 5.667], [2.974, 2.261, 10.173], [5.896, 3.523, 7.699], [5.955, 1.586, 5.774], [10.474, 4.151, 5.556], [6.244, 3.152, 6.153], [1.408, 8.662, 7.907], [2.59, 8.597, 5.666], [10.284, 9.016, 5.944], [8.441, 7.936, 7.443], [6.983, 4.094, 11.648], [9.684, 0.931, 10.571], [6.064, 0.06, 6.387], [7.864, 3.404, 5.967], [1.165, 8.214, 6.374], [2.559, 4.74, 5.219], [1.379, 4.453, 7.723], [7.266, 1.039, 9.465], [2.865, 0.929, 11.165], [1.242, 4.994, 6.171], [0.971, 6.608, 6.202], [2.476, 6.649, 9.236], [1.347, 4.269, 11.591], [8.714, 0.193, 9.528], [5.149, 10.286, 10.437], [4.512, 2.094, 9.557], [9.262, 3.897, 6.631], [3.867, 6.323, 8.46], [2.768, 9.075, 10.068], [5.434, 0.229, 7.887], [4.122, 8.143, 6.072], [0.332, 8.089, 10.205], [6.134, 4.733, 8.761], [9.126, 5.378, 7.273], [7.634, 10.082, 6.23], [3.843, 5.244, 7.266], [4.543, 3.984, 16.843], [6.029, 8.244, 21.574], [6.028, 0.468, 21.381], [1.23, 3.428, 15.424], [9.528, 8.244, 21.573], [7.78, 5.758, 23.335], [4.075, 8.362, 18.364], [8.776, 4.174, 18.44], [9.531, 0.467, 21.381], [0.778, 3.317, 23.385], [9.528, 4.465, 22.962], [9.577, 5.821, 19.215], [9.753, 0.788, 15.841], [4.278, 5.758, 23.336], [9.526, 2.993, 21.573], [4.128, 0.891, 16.326], [4.278, 8.566, 23.388], [7.778, 3.316, 23.391], [9.789, 2.497, 18.928], [0.914, 1.635, 19.732], [5.742, 7.257, 17.873], [9.53, 9.714, 22.964], [0.779, 8.566, 23.387], [0.779, 0.509, 23.338], [10.423, 2.587, 16.876], [2.305, 5.358, 19.264], [0.524, 9.713, 16.362], [8.31, 1.924, 14.943], [7.759, 6.546, 19.689], [7.757, 1.919, 19.725], [6.278, 10.348, 13.55], [0.777, 5.759, 23.336], [2.529, 4.464, 22.962], [0.826, 8.199, 17.619], [4.206, 6.91, 19.815], [1.16, 8.381, 12.996], [7.778, 0.507, 23.338], [9.897, 4.603, 15.341], [5.343, 7.965, 14.203], [9.53, 5.718, 21.378], [6.3, 4.55, 17.693], [2.529, 0.467, 21.381], [6.029, 5.718, 21.379], [6.029, 2.993, 21.575], [3.424, 2.714, 15.594], [6.029, 4.465, 22.962], [7.778, 7.129, 21.862], [4.483, 9.95, 19.404], [4.706, 9.43, 16.742], [0.813, 6.885, 19.607], [2.529, 2.992, 21.573], [9.211, 0.788, 17.896], [4.279, 3.317, 23.388], [4.278, 1.878, 21.864], [5.901, 5.79, 19.195], [7.779, 8.566, 23.389], [2.528, 5.718, 21.379], [2.529, 9.714, 22.963], [4.094, 4.551, 18.793], [4.225, 1.841, 19.783], [0.778, 7.128, 21.861], [6.029, 9.714, 22.964], [0.777, 1.878, 21.862], [2.528, 8.244, 21.571], [4.278, 0.508, 23.339], [9.603, 8.723, 18.548], [10.036, 6.515, 17.133], [2.641, 0.588, 19.337], [0.61, 4.306, 19.352], [7.778, 1.878, 21.864], [4.278, 7.129, 21.861], [6.027, 0.924, 19.275], [6.565, 8.242, 16.12], [5.982, 3.775, 15.175], [7.072, 9.824, 18.607], [2.159, 9.197, 18.695], [2.591, 0.97, 17.397], [5.53, 3.721, 12.371], [2.029, 7.627, 15.651], [4.232, 5.771, 15.874], [7.799, 6.184, 15.645], [0.761, 3.446, 12.876], [5.662, 5.575, 13.803], [2.192, 4.607, 16.954], [6.381, 2.059, 13.688], [9.815, 1.766, 12.557], [7.939, 3.753, 16.356], [2.603, 6.813, 17.748], [1.766, 9.771, 14.533], [9.791, 8.574, 13.268], [5.543, 1.828, 17.357], [1.244, 6.612, 13.532]]}, "run_times": ["melt and quench of 2 cells with the learned potential PET-MAD, 64 runs (164 atoms): 2,820 to 4,438 s each on 4 vCPUs (AMD EPYC, Intel Xeon).", "r²SCAN relaxation in VASP, 128 runs (164 atoms): 998 to 4,667 s each on 16 vCPUs (AMD EPYC, Intel Xeon).", "HSE06 single point in VASP, 4 runs (164 atoms): 1,735 to 1,908 s each on 16 vCPUs (AMD EPYC, Intel Xeon)."]}